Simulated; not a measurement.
{"formula": "BaLaAuTeSe2", "space_group": "Cmcm", "property": "electric field gradients and quadrupole couplings", "method": {"name": "r²SCAN+rVV10", "program": "dft", "known_error": "These runs use's own PAW data, which differ from the ground state's."}, "notes": ["The gradients are for atoms at rest. Vzz is the tensor's principal value of largest size. A coupling is the size of eQVzz/h, for the isotope's tabulated quadrupole moment Q (Stone, IAEA, INDC(NDS)-0833, 2021).", "Spin–orbit coupling is left out, which can move the gradients at and beside Au and Te. In our tests it moved some heavy elements' by next to nothing, and Bi's in Bi₂Se₃ by over half.", "The remaining notes are on the crystal's structure and ground state.", "The gap in r²SCAN+rVV10 is typically 20 to 30% too narrow, by our tests."], "structure": {"cell": {"a": 4.371, "b": 14.642, "c": 11.563}, "sites": [["Ba", "4c", 0, 0.2272, 0.25], ["La", "4a", 0, 0, 0], ["Au", "4c", 0, 0.5272, 0.25], ["Te", "4c", 0, 0.9084, 0.25], ["Se", "8f", 0, 0.3656, 0.5664]], "relaxed_in": "r²SCAN+rVV10", "starting_structure": "a calculated one from the Open Quantum Materials Database"}, "values": {"sites": {"Ba": {"Vzz_1e21_V_per_m2": -4.0, "asymmetry": 0.21, "isotope": "137Ba", "quadrupole_coupling_size_MHz": 22.8, "highest_NQR_line_MHz": 11.5}, "La": {"Vzz_1e21_V_per_m2": 3.73, "asymmetry": 0.6, "isotope": "139La", "quadrupole_coupling_size_MHz": 18.6, "highest_NQR_line_MHz": 3.83}, "Au": {"Vzz_1e21_V_per_m2": 5.61, "asymmetry": 0.77, "Vzz_axis": "along a", "isotope": "197Au", "quadrupole_coupling_size_MHz": 74.2, "highest_NQR_line_MHz": 40.6}, "Te": {"Vzz_1e21_V_per_m2": -23.7, "asymmetry": 0.4}, "Se": {"Vzz_1e21_V_per_m2": 20.4, "asymmetry": 0.07}}}, "ground_state": {"method": "r²SCAN+rVV10", "program": "dft", "energy_above_hull_meV_per_atom": 62, "magnetic_order": "none"}, "notes_on_the_results": {"notes": ["By Löwdin's projections in the DFT code, Au's d orbitals hold 9.73 electrons, and dxy + dx²−y² − (dxz + dyz)/2 − dz² is −0.01, with z along the axis of Vzz. These counts move charge from anions to cations, so they compare only between sites with like neighbours, and to about 0.03 electron. A positive imbalance makes Vzz more positive, but uneven p orbitals, which aren't counted, often outweigh it.", "The gradient at Au is less sure than the known error says. Those of linear gold(I) were 11 to 38% too small, and those of square-planar gold(III) up to 1.9 mm/s off, most of all where the measured one is near zero."]}, "run_times": {"this_property": ["r²SCAN+rVV10 single point with electric field gradients (12 atoms, 120 k-points): 81 s on 4 vCPUs (Intel Xeon).", "r²SCAN+rVV10 single point (12 atoms, 120 k-points): 47 s on 4 vCPUs (AMD EPYC).", "Together these used 8.5 vCPU-minutes."]}}